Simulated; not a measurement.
{"material": "amorphous Ta₀.₉Nb₀.₁O₂.₅ on GaN", "family": "amorphous insulators on GaN and silicon carbide", "design": {"channel": "GaN", "host": "Ta", "guest": "Nb", "share": 0.1, "nitrogen": 0}, "what": "one cell of amorphous Ta₀.₉Nb₀.₁O₂.₅", "formula": "Nb3Ta25O70", "method": "Quenched from the melt with the learned potential PET-MAD, which also gave the vibrations, and relaxed with its cell in r²SCAN (our DFT code). The gap with vibrations is from one snapshot, so its difference from the gap at rest is noisy. A gap is at Γ. It passes over one filled level for every 20 anions, and up to as many empty ones that are spread over fewer than ten atoms. The optical permittivity is from r²SCAN in VASP.", "check_against_measurements": {"summary": "Barriers for holes were compared with 18 photoemission values from three groups, mostly of simple oxides on GaN. A change of insulator within one group's values was 0.63 eV off, against 1.03 eV for predicting no change, but among the metal oxides alone it was hardly better than predicting no change. Barriers for electrons failed the same check (1.6 eV off, no better than no change), and oxynitrides, the interface's own dipole and the other properties are unchecked.", "properties": {"barrier for holes": {"bar": "missed, with an error in a change of 0.63 eV, where 0.5 was allowed and predicting no change gives 1.03", "least_change_taken_as_resolved": "0.65 eV"}}, "failed": {"barrier for electrons": "an error in a change of 1.63 eV, against a bar of 0.50 and 1.60 for predicting no change"}}, "known_limit": "Against 12 measured cases on GaN and SiC, ten of this method's conduction edges were within about 0.8 eV, as often high as low. MgO's was about 3 eV too low, and that of an oxide of Al and Ti 1.5 eV too high. So a change in the barrier for electrons between insulators was no better than predicting none.", "caveats": ["By our own rule, a cell is partly crystallised if its cations' strongest Bragg peak is over half a perfect crystal's. Glassy ones have 0.15 to 0.4 of it, and some lie between.", "The hybrid's gaps of these glasses can miss those of real films by about 2 eV either way. Silica's is 9.9 eV against a measured 8.9 (Afanas'ev and Stesmans, 2000), and MgO's barriers on GaN are 2.3 eV for holes and 0.1 for electrons, against a measured 1.2 and 2.8 (Supardan and colleagues, 2019)."], "quench_ps": 14.4, "partly_crystallised": false, "density_g_cm3": 6.359, "optical_permittivity_zz": 3.958, "gap_ev": {"r2scan": 3.932, "hse06": 4.991, "dielectric_dependent_pbe0": 5.782, "dielectric_dependent_pbe0_with_vibrations": 5.44}, "cations": {"Nb": {"anions_around": 5.667, "median_bond_angstrom": 1.934}, "Ta": {"anions_around": 5.36, "median_bond_angstrom": 1.928}}, "largest_force_left_ev_angstrom": 0.063, "structure_from_learned_potential": {"lattice_angstrom": [[11.541, 0.0, 0.0], [0.0, 11.541, 0.0], [0.0, 0.0, 11.541]], "sites_fractional": [["O", 0.6453, 0.6124, 0.0808], ["O", 0.8521, 0.8526, 0.4802], ["O", 0.5089, 0.1736, 0.2497], ["O", 0.8428, 0.5383, 0.4413], ["Ta", 0.9534, 0.5201, 0.3202], ["O", 0.6558, 0.6421, 0.6027], ["O", 0.9162, 0.1811, 0.1397], ["Ta", 0.5036, 0.2381, 0.0967], ["Ta", 0.2353, 0.435, 0.4772], ["O", 0.9742, 0.9357, 0.2511], ["O", 0.2533, 0.2909, 0.3829], ["Ta", 0.1881, 0.9864, 0.6067], ["O", 0.79, 0.7551, 0.2457], ["O", 0.6328, 0.3417, 0.1346], ["O", 0.9236, 0.4185, 0.6429], ["Nb", 0.8919, 0.373, 0.8388], ["O", 0.0614, 0.8813, 0.5785], ["O", 0.87, 0.0027, 0.6615], ["Ta", 0.9065, 0.8136, 0.3388], ["O", 0.564, 0.7346, 0.3019], ["O", 0.5122, 0.241, 0.9247], ["O", 0.5243, 0.5405, 0.4156], ["Ta", 0.7034, 0.0091, 0.9759], ["O", 0.1726, 0.5165, 0.0398], ["Ta", 0.4068, 0.9534, 0.0496], ["Ta", 0.0199, 0.588, 0.0079], ["O", 0.9938, 0.8404, 0.7995], ["O", 0.2928, 0.876, 0.9686], ["Ta", 0.7031, 0.5796, 0.9224], ["O", 0.672, 0.1407, 0.067], ["O", 0.7063, 0.846, 0.0339], ["O", 0.383, 0.4309, 0.5407], ["O", 0.2103, 0.5887, 0.5641], ["Nb", 0.4892, 0.065, 0.5912], ["Ta", 0.816, 0.5348, 0.6043], ["Ta", 0.919, 0.8424, 0.6542], ["O", 0.8426, 0.3426, 0.9911], ["O", 0.1891, 0.9617, 0.7709], ["Ta", 0.1551, 0.1648, 0.3581], ["O", 0.3566, 0.9596, 0.2177], ["O", 0.0777, 0.453, 0.3838], ["O", 0.7504, 0.8241, 0.7143], ["Ta", 0.286, 0.6977, 0.6542], ["Ta", 0.532, 0.5076, 0.5791], ["Ta", 0.9932, 0.0374, 0.1206], ["O", 0.9994, 0.6862, 0.3552], ["O", 0.6178, 0.9647, 0.2859], ["O", 0.8991, 0.6755, 0.631], ["O", 0.5086, 0.1813, 0.4755], ["O", 0.0926, 0.1197, 0.6329], ["O", 0.5035, 0.412, 0.7174], ["O", 0.8504, 0.2163, 0.5791], ["O", 0.2859, 0.8406, 0.5868], ["O", 0.6327, 0.435, 0.9139], ["O", 0.7332, 0.0528, 0.8268], ["Ta", 0.1382, 0.8623, 0.8896], ["Ta", 0.4626, 0.8823, 0.3104], ["O", 0.088, 0.98, 0.0001], ["O", 0.6763, 0.4332, 0.5742], ["Ta", 0.334, 0.5006, 0.0481], ["O", 0.3875, 0.5278, 0.9105], ["O", 0.0782, 0.7344, 0.9896], ["O", 0.4129, 0.6041, 0.1519], ["O", 0.9844, 0.2554, 0.7803], ["O", 0.8535, 0.6189, 0.9762], ["O", 0.4678, 0.9669, 0.448], ["O", 0.3933, 0.1141, 0.0585], ["O", 0.3381, 0.0763, 0.6314], ["O", 0.2148, 0.7274, 0.7936], ["O", 0.2029, 0.0359, 0.4405], ["O", 0.8609, 0.9949, 0.0356], ["O", 0.293, 0.5269, 0.3438], ["O", 0.0256, 0.215, 0.4353], ["O", 0.5002, 0.8339, 0.1302], ["O", 0.5281, 0.9062, 0.6665], ["O", 0.3871, 0.3538, 0.1016], ["Ta", 0.7557, 0.117, 0.6639], ["Ta", 0.7875, 0.2851, 0.1557], ["O", 0.1422, 0.3561, 0.5895], ["O", 0.1221, 0.1203, 0.2064], ["O", 0.736, 0.1979, 0.299], ["O", 0.6782, 0.0591, 0.5281], ["Ta", 0.5895, 0.3104, 0.8055], ["O", 0.8591, 0.3998, 0.2447], ["Ta", 0.0111, 0.258, 0.6083], ["Ta", 0.6503, 0.7548, 0.1522], ["O", 0.008, 0.4808, 0.8792], ["Nb", 0.6069, 0.7687, 0.7017], ["O", 0.358, 0.7592, 0.364], ["O", 0.5392, 0.9698, 0.9533], ["O", 0.7503, 0.2762, 0.7734], ["O", 0.7883, 0.5168, 0.7837], ["Ta", 0.6146, 0.1127, 0.3615], ["O", 0.6083, 0.6916, 0.8491], ["O", 0.9846, 0.5691, 0.1642], ["O", 0.577, 0.1643, 0.701], ["Ta", 0.4213, 0.6182, 0.3149], ["O", 0.4471, 0.6514, 0.6534]]}, "structure_after_r2scan": {"lattice_angstrom": [[11.66, -0.023, -0.135], [-0.023, 11.555, -0.218], [-0.135, -0.218, 11.484]], "sites_fractional": [["O", 0.6477, 0.614, 0.0812], ["O", 0.8498, 0.8598, 0.4829], ["O", 0.5148, 0.1858, 0.2481], ["O", 0.844, 0.5344, 0.4407], ["Ta", 0.9557, 0.5237, 0.3224], ["O", 0.6576, 0.6422, 0.6072], ["O", 0.9125, 0.174, 0.1395], ["Ta", 0.5054, 0.241, 0.0932], ["Ta", 0.2355, 0.4343, 0.4757], ["O", 0.967, 0.9316, 0.2471], ["O", 0.2515, 0.2867, 0.3843], ["Ta", 0.1861, 0.9875, 0.6104], ["O", 0.7854, 0.7504, 0.2578], ["O", 0.6379, 0.3417, 0.1303], ["O", 0.9245, 0.4186, 0.6393], ["Nb", 0.8899, 0.3739, 0.8422], ["O", 0.0579, 0.8849, 0.5807], ["O", 0.8692, 0.0044, 0.6706], ["Ta", 0.9066, 0.8151, 0.3433], ["O", 0.5577, 0.7369, 0.3051], ["O", 0.5164, 0.2482, 0.9213], ["O", 0.5212, 0.5456, 0.4168], ["Ta", 0.7026, 0.0053, 0.9724], ["O", 0.1702, 0.5163, 0.0472], ["Ta", 0.412, 0.9492, 0.0463], ["Ta", 0.0224, 0.5915, 0.0129], ["O", 0.9953, 0.8388, 0.7989], ["O", 0.2945, 0.8743, 0.9666], ["Ta", 0.7082, 0.5854, 0.9227], ["O", 0.6728, 0.1356, 0.0663], ["O", 0.706, 0.8488, 0.0489], ["O", 0.3835, 0.4339, 0.5402], ["O", 0.2097, 0.59, 0.5588], ["Nb", 0.4871, 0.0601, 0.5903], ["Ta", 0.8162, 0.5331, 0.604], ["Ta", 0.916, 0.8451, 0.654], ["O", 0.8463, 0.3392, 0.9928], ["O", 0.1868, 0.9627, 0.7744], ["Ta", 0.1534, 0.1596, 0.3612], ["O", 0.3592, 0.9655, 0.2129], ["O", 0.0804, 0.4555, 0.3816], ["O", 0.7523, 0.8259, 0.7201], ["Ta", 0.2878, 0.6985, 0.6527], ["Ta", 0.5328, 0.5107, 0.5785], ["Ta", 0.9894, 0.0308, 0.1192], ["O", 0.9982, 0.6895, 0.3666], ["O", 0.6088, 0.97, 0.2895], ["O", 0.8948, 0.6775, 0.6294], ["O", 0.5027, 0.172, 0.4723], ["O", 0.0984, 0.1252, 0.6365], ["O", 0.5086, 0.4177, 0.7166], ["O", 0.855, 0.2105, 0.5806], ["O", 0.2817, 0.8395, 0.5881], ["O", 0.6426, 0.4379, 0.9133], ["O", 0.7248, 0.0567, 0.8256], ["Ta", 0.1388, 0.8603, 0.8881], ["Ta", 0.455, 0.8804, 0.309], ["O", 0.0885, 0.9769, 0.0013], ["O", 0.6754, 0.4347, 0.5685], ["Ta", 0.3292, 0.4935, 0.0444], ["O", 0.3756, 0.5162, 0.905], ["O", 0.0831, 0.735, 0.9904], ["O", 0.4148, 0.5973, 0.1472], ["O", 0.9845, 0.2601, 0.7813], ["O", 0.8561, 0.6253, 0.9793], ["O", 0.4567, 0.9529, 0.455], ["O", 0.4057, 0.1105, 0.0504], ["O", 0.3407, 0.0722, 0.6374], ["O", 0.2162, 0.7279, 0.7912], ["O", 0.1996, 0.0325, 0.4435], ["O", 0.8619, 0.9884, 0.0225], ["O", 0.2963, 0.5191, 0.3402], ["O", 0.0253, 0.2116, 0.4364], ["O", 0.4978, 0.8299, 0.1298], ["O", 0.5352, 0.9094, 0.6673], ["O", 0.3851, 0.3494, 0.0981], ["Ta", 0.7561, 0.119, 0.6638], ["Ta", 0.7895, 0.2827, 0.1558], ["O", 0.1435, 0.3589, 0.5881], ["O", 0.1177, 0.1142, 0.208], ["O", 0.738, 0.2036, 0.2998], ["O", 0.6788, 0.0621, 0.5238], ["Ta", 0.5912, 0.3138, 0.8025], ["O", 0.8656, 0.4004, 0.2402], ["Ta", 0.0132, 0.261, 0.6093], ["Ta", 0.6484, 0.7556, 0.1587], ["O", 0.0064, 0.484, 0.8822], ["Nb", 0.6092, 0.7716, 0.7055], ["O", 0.3474, 0.7575, 0.3477], ["O", 0.5421, 0.9552, 0.9481], ["O", 0.7512, 0.2785, 0.7695], ["O", 0.791, 0.518, 0.7831], ["Ta", 0.6164, 0.12, 0.3596], ["O", 0.6126, 0.6957, 0.8514], ["O", 0.9831, 0.5773, 0.1685], ["O", 0.5782, 0.168, 0.6963], ["Ta", 0.4176, 0.6158, 0.3111], ["O", 0.4496, 0.657, 0.653]]}, "run_times": ["r²SCAN and HSE06 on the channel's crystal in our DFT code (4 atoms): 11 s on 16 vCPUs (Intel Xeon).", "melt, quench and vibrations of the glass with PET-MAD, 6 runs (98 atoms): 965 to 2,458 s each on 4 vCPUs (AMD EPYC, Intel Xeon).", "r²SCAN relaxation of the glass in our DFT code, 6 runs (98 atoms): 195 to 579 s each on 16 vCPUs (AMD EPYC, Intel Xeon).", "levels of the glass in our DFT code, once with HSE06 and twice with dielectric-dependent PBE0, 6 runs (98 atoms): 255 to 442 s each on 16 vCPUs (AMD EPYC, Intel Xeon).", "melt and quench of the insulator on the channel with PET-MAD, 10 runs (282 atoms): 638 to 1,809 s each on 16 vCPUs (AMD EPYC, Intel Xeon).", "r²SCAN relaxation of the stack in our DFT code, 10 runs (372 atoms): 343 to 1,352 s each on 16 vCPUs (AMD EPYC, Intel Xeon)."]}